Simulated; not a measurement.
{"formula": "RbTaO3", "space_group": "C2/m", "property": "point defect", "of": {"defect": "Hf on Ta's site", "site": ["Ta", "4h", 0, 0.1894, 0.5]}, "method": {"name": "r²SCAN supercell at one k-point, searched from several starting structures in PBEsol, relaxed in VASP, given its energies by single points in our DFT code, corrected for its size, and set against HSE06's band edges", "program": "VASP 6.6.1 for the supercells' structures, with our DFT code for their energies, our DFT code for the band edges and the permittivity, and pydefect 0.10.1 for the correction", "known_error": "Twenty-four acceptors' levels were 0.26 eV from measured ones on average, and mostly too deep, and localised holes were up to 0.8 eV too deep; formation energies were 0.5 eV off for Schottky and Frenkel pairs, nearly all in halides, and a like calculation of neutral oxygen vacancies was 0.8 eV off. All those tests but the oxygen vacancies' had VASP's energies for the supercells, and not our DFT code's. The cells weren't relaxed again in our DFT code, which would usually change the energies only slightly. A capture's relaxation and emission peak are more sensitive to that."}, "notes": ["Where Hf has a partly filled d or f shell, its levels are less sure, since r²SCAN misplaces such a shell.", "Its structure at a charge of +1 isn't described here, and may differ by bonds that are broken or made. Only the nearest neighbours are listed, so longer bonds may be left out. In such a compound of Ta, HSE06's gap may be too wide as well as too narrow, and the levels' depths err with it. The edges' error also passes into the formation energies of charged states, and of those with a shallow or localised carrier.", "Spin–orbit coupling is left out, though it is strong in the 5d shell of Hf, so any level or spin that involves that shell is less sure.", "The remaining notes are on the crystal's structure and ground state.", "In a wide-gap oxide of Ti, V, Nb, Ta, Mo or W, the gap in r²SCAN is typically 0 to 15% below the measured edge of absorption, by our tests."], "caution": "Some of these results are doubtful; see the notes after them.", "structure": {"cell": {"a": 9.614, "b": 8.52, "c": 8.169, "beta": 95.06}, "sites": [["Rb", "4g", 0, 0.234, 0], ["Rb", "4i", 0.3382, 0, 0.2608], ["Ta", "4h", 0, 0.1894, 0.5], ["Ta", "4i", 0.2604, 0, 0.6959], ["O", "4i", 0.1227, 0, 0.448], ["O", "4i", 0.3315, 0, 0.909], ["O", "8j", 0.1135, 0.34, 0.3977], ["O", "8j", 0.1197, 0.1672, 0.7111]], "relaxed_in": "r²SCAN", "starting_structure": "a measured one from the Crystallography Open Database"}, "values": {"host_band_gap_eV": 5.13, "stable_charges": null, "transition_levels": [{"charges": "+2/+1", "above_valence_band_eV": null, "below_conduction_band_eV": null}, {"charges": "+1/0", "above_valence_band_eV": null, "below_conduction_band_eV": null}, {"charges": "0/-1", "above_valence_band_eV": 1.17, "below_conduction_band_eV": 3.96, "kind": "hole localised at the defect"}], "formation_energy_with_fermi_level_at_valence_band_top_eV": {"+2": null, "+1": null, "0": 1.47, "-1": 2.64}, "formation_energy_with_fermi_level_in_mid_gap_eV": 0.07, "growth_for_these_energies": {"favours_the_defect": "most", "chemical_potentials_from_elements_at_0_K_eV": {"Hf": -9.21, "Ta": -8.81}, "in_equilibrium_with": ["O₂ gas at 1000 K and 1 bar", "solid Rb₈Ta₆O₁₉ from the Materials Project", "solid HfO₂ from the Materials Project"]}, "unpaired_electrons": {"+2": null, "+1": 0, "0": 1, "-1": 0}, "capture_of_a_carrier": {"charge_before": 0, "captures": "electron", "zero_phonon_line_eV": 3.96, "relaxation_energy_eV": 1.5, "mean_phonon_energy_meV": 56, "huang_rhys_factor": 26.6, "classical_barrier_to_nonradiative_capture_eV": 1.01, "emission_peak_if_radiative_eV": 2.46, "emission_width_at_300_K_eV": 0.77}}, "ground_state": {"method": "r²SCAN", "program": "our DFT code", "energy_above_hull_meV_per_atom": 0, "magnetic_order": "none"}, "notes_on_the_results": {"notes": ["Charges from +3 to −1 were calculated, in a supercell of 60 atoms whose images lie 9.6 Å apart. There, at one mean-value k-point, away from Γ, VASP relaxed 16 defect structures with PBEsol, and then, with r²SCAN, the best at each charge that the defect held. A relaxation stops, often at its first step in the second functional, once it is predicted to gain under 4 meV more in the first or 8 meV in the second, and that gain is counted. One that runs out of steps may have up to 50 meV left. The size correction (after Kumagai and Oba) uses a static permittivity of 8 to 22 by axis. Of two sites it is on the one that is lowest at a charge of −1, by 0.32 eV in PBEsol. Its other charges were started only there, and on another site its levels may differ.", "Aligned by the mean electrostatic potential, HSE06's valence-band top lies 0.73 eV below r²SCAN's, and its conduction-band bottom 0.31 eV above r²SCAN's, whose gap is 4.10 eV with the supercell's settings. These values leave out spin–orbit coupling, which narrows the ground state's gap by 0.03 eV. Unless it is said below, a deep level stays put while those edges move, so its depth changes by that edge's shift.", "The formation energies and levels are from single points in our DFT code with r²SCAN, at the same k-point, on the structures that VASP relaxed: the perfect cell's and the defect's at charges of +2, +1, 0 and −1, and also as the trapped hole distorts it. The elements' energies are our DFT code's too, as the chemical potentials are. The structures, the spins, the orbitals that decide which states count and the relaxation that follows a capture are VASP's. So are r²SCAN's own gap and band edges above, and the energy by which the perfect crystal traps a carrier, which therefore compares only roughly with the energies here.", "At the level (0/−1) the hole is localised on a pair of O that were 2.56 Å apart. Its energy is taken from the orbital that it empties, in the distorted cell with that orbital filled, since r²SCAN would spread it out, and moves with the valence-band top from r²SCAN to HSE06.", "At a charge of −1, it has 6 O at 2.01 to 2.12 Å, where Ta had 6 O at 1.92 to 2.06 Å. At a charge of +2, with one unpaired electron and 84% of the atoms' spin on two O, it has 6 O at 1.93 to 2.25 Å, where Ta had 6 O at 1.92 to 2.06 Å, and lies 0.3 Å off the site, and one O atom has moved 1.7 Å off its site, and two O have formed a bond of 1.37 Å. At a charge of 0 the defect has the localised hole. It is shared by two O, which close from 2.56 to 2.25 Å and hold 46% and 37% of its orbital.", "At a charge of 0 the defect can capture an electron from the conduction-band bottom, which frees 3.96 eV. The atoms then move, by 4.4 amu^½ Å in mass-weighted distance, and give 1.50 eV to phonons, so the emission peaks at 2.46 eV. Of that relaxation, 0.39 eV is the correction for the cell's size, mostly for the ions' polarisation beyond it. The motion and its forces are only those within the cell. By the forces that set off that motion, the phonons' mean energy is 56 meV, and so the Huang–Rhys factor is 27. That makes the band 0.68 eV wide at half its height in the cold, and 0.77 eV at 300 K. The two states' parabolas cross 1.0 eV up, which is the classical barrier to capture without light. Any error in HSE06's gap passes into these energies. Stiff modes rule the phonons' mean energy, so the Huang–Rhys factor is a lower bound. This isn't the light of a transition within Hf's own d or f shells, which wasn't calculated. The electron is taken from its band's edge, though by this method it first traps itself in this crystal, by 0.36 eV, which would lower the zero-phonon line by as much. In our tests in GaN, this method's emission peaks were 0.15 to 0.9 eV too low.", "The closed shell at a charge of +1 came out unstable beside a stable open one, from whose structure it wasn't started. So a lower form or spin of it may have been missed, and its energy and levels aren't settled. By this method a hole also traps itself in the perfect crystal, by 0.85 eV, so no more than the rest of its depth binds it to the defect.", "These numbers aren't settled, and are only for information. With the Fermi level at the valence-band top, the formation energy came out at 1.67 eV at a charge of +1.", "O₂ is taken as no richer than at 1000 K and 1 bar, and all else is at 0 K. With the Fermi level less than 2.49 eV below the conduction-band bottom its energy is below zero, so it would form until it had pushed the Fermi level back.", "With two or more holes, this defect may have a lower structure than the search found, since two O atoms can then bond, and not every pair was tried. So the values that this is likeliest to change aren't given, and the others are for the structures that were found.", "At one or more charges, the potentials at the distant atoms, on which the correction for the supercell's size is aligned, disagree among themselves. So that correction is unusually uncertain there, and the values that it's likeliest to spoil aren't given."]}, "run_times": {"this_property": ["Our DFT code, r²SCAN single point (20 atoms, 32 k-points): 14 s on 4 vCPUs (Intel Xeon 6975P-C).", "Our DFT code, HSE06 single point with band energies (20 atoms, 18 k-points, bands at 4 k-points): 80 s on 16 vCPUs (AMD EPYC).", "Our DFT code, r²SCAN single point with band energies (20 atoms, 75 k-points, bands at 4 k-points): 17 s on 4 vCPUs (Intel Xeon Platinum 8488C).", "Our DFT code, r²SCAN DFPT Γ-point phonons, permittivity and Born charges with their ground state (20 atoms, 32 k-points, further k-points of its own for the field's response): 31 s on 16 vCPUs (AMD EPYC).", "pydefect, finite-size charge corrections, 25 runs: 2 to 4 s each on 4 vCPUs (AMD EPYC), summing to 69 s.", "Our DFT code, r²SCAN single point, 6 runs (60 atoms, 1 k-point): from 30 s (charged cell) to 59 s (spin-polarised) on 4 vCPUs (Intel Xeon), summing to 4.4 min.", "Our DFT code, r²SCAN single point with band energies (20 atoms, 75 k-points, bands at 13 k-points): 30 s on 4 vCPUs (Intel Xeon).", "Its runs, timed or not, include those on the perfect crystal, and any on an element, but not those behind its hull of competing phases."]}}